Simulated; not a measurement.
{"formula": "LaIn3Bi2", "space_group": "C2/c", "property": "orbital make-up of the electronic states", "method": {"name": "r²SCAN+rVV10, with Löwdin's projections of the states", "program": "our DFT code", "known_error": "In our tests on 61 crystals, our DFT code and VASP agreed within 0.05 eV on a centre and 1 point on a share nine times in ten, but another choice of orbitals often changes a share by 10 to 60% of itself, and typically moves a centre by 0.1 eV, or by 0.3 for an early metal's d and 0.7 for a metal's p."}, "notes": ["Our DFT code projects the states on free atoms' orbitals, made orthogonal by Löwdin's method, and our own script averages over energy, so counts and shares are approximate.", "A shell's centre is the mean energy of the middle 80% of its filled states, over all its element's atoms, and its marks are the means around their 10% and 90% points. Its count includes its share of the bonds, so a formally empty shell has one too.", "Energies are from the Fermi level, and states are counted down to −12 eV, or −17 for La 5d, In 5s, In 5p, Bi 6s and Bi 6p. A shell may have gaps between its marks, so its centre is a mean and needn't be a level. Weight in a distant band can pull a mark far out, and the centre too.", "Densities of states are of both spins, and are converged to about 5%, except beside narrow peaks and in dips. Those at the Fermi level are averaged over about 0.1 eV, so beside a steep edge they take in its tail.", "The rest of the states lies in shells that aren't named, such as most elements' outer s, or in no orbital, as between the atoms. Most metals' empty p shells aren't projected on, so their neighbours' counts and shares take in part of that weight.", "The d shell of La is wide enough to take in part of the neighbours' states, so its weight in the filled states and at the Fermi level can be too high.", "The f shell of La is empty in the free atom, so its count is mixed in from other states, and its weight in the filled states and at the Fermi level depends much on the projection.", "These states are calculated without spin–orbit coupling, which would split Bi 6p and In 5p."], "caution": "The crystal's structure or ground state is in some doubt; see the notes after the results.", "values": {"filled_shells": {"La 5d": {"electrons_per_atom": 2.2, "centre_eV": -2.33, "lower_mark_eV": -7.1, "upper_mark_eV": -0.3}, "La 4f": {"electrons_per_atom": 0.2, "centre_eV": -1.26, "lower_mark_eV": -4.0, "upper_mark_eV": -0.2}, "In 5s": {"electrons_per_atom": 1.3, "centre_eV": -4.99, "lower_mark_eV": -7.5, "upper_mark_eV": -1.2}, "In 5p": {"electrons_per_atom": 1.7, "centre_eV": null, "lower_mark_eV": null, "upper_mark_eV": -0.6}, "Bi 6s": {"electrons_per_atom": 1.7, "centre_eV": -10.84, "lower_mark_eV": -12.0, "upper_mark_eV": -5.3}, "Bi 6p": {"electrons_per_atom": 3.2, "centre_eV": -2.77, "lower_mark_eV": -6.1, "upper_mark_eV": -0.7}}, "states_at_the_fermi_level_per_eV_per_atom": 0.49, "mean_states_per_eV_per_atom_in_ranges_from_the_fermi_level": {"−1.5 to 0 eV": 0.5, "−0.3 to 0 eV": 0.44, "0 to 0.3 eV": 0.53, "0 to 1.5 eV": 0.67}, "shares_at_the_fermi_level_percent": {"In 5p": 32, "La 5d": 26, "Bi 6p": 21, "In 5s": 10, "La 4f": 4, "Bi 6s": 3, "the rest": 3}, "states_at_the_fermi_level_per_eV_per_atom_of_its_element": {"La 5d": 0.77, "La 4f": 0.13, "In 5s": 0.096, "In 5p": 0.31, "Bi 6s": 0.049, "Bi 6p": 0.32}}, "structure": {"cell": {"a": 6.713, "b": 11.604, "c": 8.927, "beta": 91.77}, "sites": [["La", "4e", 0, 0.1069, 0.25], ["In", "4e", 0, 0.6047, 0.25], ["In", "8f", 0.2454, 0.3682, 0.0692], ["Bi", "8f", 0.2273, 0.3733, 0.4081]], "relaxed_in": "r²SCAN+rVV10", "starting_structure": "a calculated one from the Alexandria database"}, "ground_state": {"method": "r²SCAN+rVV10", "program": "our DFT code", "energy_above_hull_meV_per_atom": 78, "magnetic_order": "none"}, "notes_on_the_results": {"notes": ["Part of In 5p lies far down, among the s bands, which pull its lower mark down to −9.6 eV, and can pull its centre too, which comes out at −3.23 eV, so neither is given as a value.", "Within 1.5 eV of the Fermi level the density of states, per eV and atom and averaged over about 0.1 eV, is highest (1.21) at the upper end of that range. Within 1.5 eV of the Fermi level it is lowest (0.42) at −0.10 eV.", "The remaining notes are on the crystal's structure and ground state.", "Started from a learned potential's guess instead, DFT relaxes the crystal into another form, with space group C2/c and 28.77 Å³ per atom, which is 14 meV per atom lower, and which the energy above the hull doesn't count."]}, "run_times": {"this_property": ["Our DFT code, r²SCAN+rVV10 single point with density of states (12 atoms, 144 k-points, 1,152-point k-mesh for the density of states): 2.3 min on 16 vCPUs (Intel Xeon)."]}}